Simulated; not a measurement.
{"reaction": "[Ge(HO₂)(OH)₄]⁻ + H₂O₂ ⇌ [Ge(HO₂)₂(OH)₃]⁻ + H₂O", "what": "Exchange of hydroxide, oxide or water for H₂O₂, to give Ge(IV) with 2 × peroxide, at a net charge of −1", "ligand": {"name": "peroxide", "as_a_neutral_molecule": "H₂O₂", "SMILES_without_its_movable_protons,_and_with_its_donors_numbered": "[O-:1][O-:2]"}, "about": "An equilibrium in water at 25 °C and infinite dilution, of the sort that decides what wet etches, cleans and polishes dissolve and keep in solution. A complex here has one central atom, and is given in its lowest form found, with whatever number of bound waters that has. Ions and ligands are crossed to fill series, so many of these species would really precipitate, polymerise or react further, or form too slowly to be seen, and none of that is considered.", "series": ["Exchange of hydroxide, oxide or water for H₂O₂, to give M(IV) with 2 × peroxide, at a net charge of −1", "Exchange of hydroxide, oxide or water for L, with a charge of 0, to give Ge(IV) with 2 × L, at a net charge of −1", "Exchange of hydroxide, oxide or water for H₂O₂, to give Ge(IV) with n × peroxide, at a net charge of −1", "Exchange of hydroxide, oxide or water for H₂O₂, to give Ge(IV) with 2 × peroxide, at a net charge of q"], "method": {"solvent": "There are two models of the water, both inside a continuum. The fuller one gives each solute 12 explicit outer waters, beyond any that are bound to its centre. The other has no outer waters. The continuum has no hydrogen bonds, and hydrates small or highly charged ions too weakly, so without outer waters a reaction that neutralises charge is often too favourable by many powers of ten.", "structures": "The learned potential OrbMol-v2, with a cheap continuum and corrections from DFT, searched the number of bound waters, the donors, the protons' places, the shape and the conformation. The lowest forms were then relaxed in B3LYP-D4 by PySCF, in C-PCM water with SMD's radii, with def2-SVP on H to F, def2-TZVP on heavier atoms (less the main groups' f functions), and diffuse functions on N, chalcogens and halogens. They were ranked by their free energy in ωB97M-V, the main method, less 8 kJ/mol for each bound water, which is our estimate of its gain from outer waters. The lowest was given outer waters, as were any close second and any likely form with one or two more bound waters, which may last only among outer ones. The lowest of those was then taken, by that method and the potential's vibrations, or by DFT's own where those were in doubt. It's used in every method. The model with no outer waters uses the form from which that cluster was begun, which needn't be its own lowest. Except under its clusters, a species is described below as it is with no outer waters.", "outer_waters": "The learned potential searched about 250 arrangements of the outer waters on that form, and B3LYP-D4 relaxed the whole of the likeliest cluster in which the solute keeps its protons and ligands. Its vibrations are from one-sided differences of DFT's forces, less the potential's estimate of their anharmonic error. A solute X has the chemical potential of X(H₂O)₁₂, less that of (H₂O)₁₂ at a twelfth of the liquid's concentration. One minimum so stands for the liquid's many arrangements. Bound waters may come off as it relaxes, which leaves more than 12 outer ones, and those further ones are subtracted at water's own chemical potential. The solute's conformation isn't searched again among the waters, so it may keep an inner hydrogen bond that they would really open. A free ligand, or an ion with only water's ligands, usually has the mean of two or three independent searches. Any CCSD(T) value with outer waters is ωB97M-V's, plus what CCSD(T) changes in the reaction without them, in which each proton is for this counted as H₃O⁺ less H₂O. There is none if a species has another form among the waters.", "free_energies": "All methods share the terms for nuclear motion: a rigid rotor with B3LYP-D4's unscaled harmonic vibrations, from differences of its forces, with Grimme's free-rotor entropy for modes under about 100 cm⁻¹. Small imaginary wavenumbers, which waters' nearly free turns often give, count as real. The terms include the spin's multiplicity and the symmetry number, which for a complex and its clusters is that of its donors on the nearest ideal polyhedron, halved if it's chiral and its ligand isn't. A linear complex has the whole molecule's, if that is larger. Other forms, conformers and orbital degeneracy aren't counted. Solutes are at 1 mol/L, and water is the pure liquid.", "energies": "Final energies are single points by PySCF, in the def2-TZVPD basis with density fitting, in SMD's continuum of water at 25 °C, with SMD18's radii for Br and I and at least 2 Å for each metal. Elements past Kr have def2's scalar-relativistic core potentials, and there is no other relativity, no spin–orbit coupling and no counterpoise correction. The second continuum is C-PCM, with 1.2 times the van der Waals radii (1.32 Å for H, and at least 2.4 Å for metals) and no surface tensions. The values in a vacuum are on the same structures. There most ions with two or more negative charges don't bind their last electrons, which only the basis holds in. CCSD(T) is a composite estimate of its basis limit in a vacuum, with ωB97M-V's solvation energy added: Hartree–Fock in quadruple zeta, MP2's correlation extrapolated from triple and quadruple zeta (both by PySCF), and Psi4's DLPNO-CCSD(T) less its local MP2 in triple zeta, with its normal cut-offs, but for a tight one on pairs and looser ones on triples. The bases are jun-cc-pV(n+d)Z for H, B to F and Al to Cl, cc-pwCVnZ for the d block, and aug-cc-pwCVnZ less its highest diffuse shell for the heavier p block, with core potentials from Cu on. The d block's outer cores and the heavier p block's d shells are correlated, and other cores are frozen. On 14 small reactions of ours, the local approximation was 0.014 eV (0.6% of their mean size) from canonical CCSD(T) on average, and at most 0.04 eV (3%), and bound every complex a little too weakly.", "water": "With outer waters, a water molecule's chemical potential is the step from (H₂O)₁₂ to (H₂O)₁₃, by the means of about 16 searches of each. Without them, it's that of one molecule in the continuum, at 55.34 mol/L.", "properties": "Charges, spins and Wiberg's bond orders are of ωB97M-V's orbitals in SMD, in intrinsic atomic orbitals that are built on the free atoms' Hartree–Fock orbitals. The frontier levels are that calculation's too, where the lowest empty one is often a diffuse state, and the dipole is about the centre of mass.", "tests": "Of 464 species that were searched again with twice the starts, 13 came out over 14 kJ/mol lower with outer waters, which is 2.5 powers of ten in a constant, and 13 as much higher. The largest fall was 25 kJ/mol. Of 925 searches of outer waters on ions that had several, 1 ended over 25 kJ/mol above their middle one, or the lower of two. Such a stray is left out, but wouldn't be noticed in a complex with a ligand, which nearly always has only one. In 189 reactions with no outer waters, ωB97M-V/def2-QZVPPD was 2.9 kJ/mol from the main method on average (4.2% of their free energies' mean size). In 189 reactions with no outer waters, ωB97M-V by Psi4 was 0.9 kJ/mol from the main method on average (1.3% of their free energies' mean size).", "runs": "The runs below include those on rival forms, whose warnings needn't apply to the forms that are used."}, "results": [{"model": "with 12 outer waters", "equation": "[Ge(HO₂)(OH)₄]⁻ + H₂O₂ ⇌ [Ge(HO₂)₂(OH)₃]⁻ + H₂O", "known_error": "We found too few measured constants of this sort to check it. As a rough guide, this is the check of our binding constants. Against 553 binding constants that were measured, or follow from measured constants, ωB97M-V's values with 12 outer waters were 2.5 powers of ten off on average (50% of their mean size), with a mean error of +1.8.", "scatter": "Independent searches of one solute's outer waters scatter by about 6 kJ/mol, which here is a standard deviation of about 1.5 in the value.", "log₁₀ K of exchange": {"ωB97M-V": 1.2, "PBE0-D3(BJ)": 0.8, "r²SCAN-D4": 0.2, "CCSD(T)": 1.5}, "agreement": "The 4 methods agree in sign, and span 1.3, or 108% of ωB97M-V's value. They share the structures and the model of the water, whose errors aren't in that spread."}, {"model": "with no outer waters", "equation": "[Ge(HO₂)(OH)₄]⁻ + H₂O₂ ⇌ [Ge(HO₂)₂(OH)₃]⁻ + H₂O", "known_error": "We found too few measured constants of this sort to check it. As a rough guide, this is the check of our binding constants. Against 553 binding constants that were measured, or follow from measured constants, ωB97M-V's values with no outer waters were 9.3 powers of ten off on average (185% of their mean size), with a mean error of +9.3.", "log₁₀ K of exchange": {"ωB97M-V": 0.1, "PBE0-D3(BJ)": -0.2, "r²SCAN-D4": 0.5, "LC-ωPBE-D3(BJ)": -0.2, "CCSD(T)": 0.4}, "agreement": "The 5 methods differ in sign, and span 0.7. They share the structures and the model of the water, whose errors aren't in that spread.", "in_another_continuum": {"ωB97M-V in C-PCM": 0.4}}], "free_energy's_parts_kJ_per_mol": {"ωB97M-V energy in a vacuum": -11.5, "ωB97M-V SMD solvation": 0.7, "B3LYP-D4 nuclear motion, with spin and symmetry": 10.4, "total with no outer waters": -0.4, "ωB97M-V change to the model with outer waters": -6.3, "total with 12 outer waters": -6.7}, "species": [{"species": "[Ge(HO₂)(OH)₄]⁻", "spin": "singlet", "coordination_number": 5, "shape": "trigonal bipyramidal", "opposite_each_other": ["O of HO₂ and OH"], "bonds_to_the_centre": [{"donor": "O of HO₂", "B3LYP-D4_lengths_Å": [1.954], "ωB97M-V_bond_orders": [0.5]}, {"donor": "OH", "B3LYP-D4_lengths_Å": [1.817, 1.821, 1.831, 1.86], "ωB97M-V_bond_orders": [0.7, 0.69, 0.67, 0.62]}], "ωB97M-V_charges_e": {"Ge": 1.7, "HO₂": -0.65, "OH, on average": -0.51}, "the_ligands'_movable_protons_are_on": {"O": 1}, "most_positive_proton": {"on": "O", "ωB97M-V_charge_e": 0.401, "B3LYP-D4_bond_length_Å": 0.97}, "ωB97M-V_levels_eV": {"highest filled": -9.418, "lowest empty": 0.732}, "ωB97M-V_dipole_D": 3.21, "ωB97M-V_SMD_solvation_energy_kJ_per_mol": -286.9, "CCSD_T1_diagnostic": 0.014, "B3LYP-D4_zero_point_energy_kJ_per_mol": 186.8, "symmetry_number": 3, "searched": {"relaxations by the learned potential": 396, "constitutions ranked by DFT": 33, "forms that DFT began to relax": 11}, "its_clusters_with_outer_waters": [{"hydrogen_bonds_given_to_the_outer_waters": 4, "hydrogen_bonds_taken_from_them": 8, "ωB97M-V_charge_on_them_e": -0.29, "B3LYP-D4_bonds_to_the_centre_Å": {"O of HO₂": [2.008], "OH": [1.815, 1.816, 1.816, 1.855]}, "ωB97M-V_chemical_potential_less_that_with_no_outer_waters_kJ_per_mol": 4.4}]}, {"species": "H₂O₂", "spin": "singlet", "the_ligands'_movable_protons_are_on": {"O": 2}, "most_positive_proton": {"on": "O", "ωB97M-V_charge_e": 0.427, "B3LYP-D4_bond_length_Å": 0.975}, "ωB97M-V_most_negative_donor's_charge_e": -0.43, "ωB97M-V_levels_eV": {"highest filled": -11.226, "lowest empty": 1.436}, "ωB97M-V_dipole_D": 2.77, "ωB97M-V_SMD_solvation_energy_kJ_per_mol": -37.8, "CCSD_T1_diagnostic": 0.012, "B3LYP-D4_zero_point_energy_kJ_per_mol": 68.7, "symmetry_number": 2, "searched": {"relaxations by the learned potential": 88, "constitutions ranked by DFT": 1, "forms that DFT began to relax": 1}, "its_clusters_with_outer_waters": [{"hydrogen_bonds_given_to_the_outer_waters": 2, "hydrogen_bonds_taken_from_them": 3, "ωB97M-V_charge_on_them_e": 0.06, "ωB97M-V_chemical_potential_less_that_with_no_outer_waters_kJ_per_mol": 17.4}, {"hydrogen_bonds_given_to_the_outer_waters": 2, "hydrogen_bonds_taken_from_them": 3, "ωB97M-V_charge_on_them_e": 0.05, "ωB97M-V_chemical_potential_less_that_with_no_outer_waters_kJ_per_mol": 14.0}, {"hydrogen_bonds_given_to_the_outer_waters": 2, "hydrogen_bonds_taken_from_them": 3, "ωB97M-V_charge_on_them_e": 0.04, "ωB97M-V_chemical_potential_less_that_with_no_outer_waters_kJ_per_mol": 11.1}]}, {"species": "[Ge(HO₂)₂(OH)₃]⁻", "spin": "singlet", "coordination_number": 5, "shape": "trigonal bipyramidal", "opposite_each_other": ["O of HO₂ and O of HO₂"], "bonds_to_the_centre": [{"donor": "O of HO₂", "B3LYP-D4_lengths_Å": [1.912, 1.927], "ωB97M-V_bond_orders": [0.53, 0.52]}, {"donor": "OH", "B3LYP-D4_lengths_Å": [1.813, 1.814, 1.82], "ωB97M-V_bond_orders": [0.7, 0.7, 0.69]}], "ωB97M-V_charges_e": {"Ge": 1.71, "HO₂, on average": -0.61, "OH, on average": -0.49}, "the_ligands'_movable_protons_are_on": {"O": 2}, "most_positive_proton": {"on": "O", "ωB97M-V_charge_e": 0.422, "B3LYP-D4_bond_length_Å": 0.973}, "ωB97M-V_levels_eV": {"highest filled": -9.585, "lowest empty": 0.791}, "ωB97M-V_dipole_D": 3.66, "ωB97M-V_SMD_solvation_energy_kJ_per_mol": -293.2, "CCSD_T1_diagnostic": 0.0142, "B3LYP-D4_zero_point_energy_kJ_per_mol": 195.3, "symmetry_number": 6, "searched": {"relaxations by the learned potential": 528, "constitutions ranked by DFT": 44, "forms that DFT began to relax": 14}, "B3LYP-D4_harmonic_wavenumbers_cm⁻¹": "15 62 103 141 165 183 226 259 272 285 287 293 310 324 335 402 490 533 605 633 647 913 919 934 939 948 1333 1353 3655 3739 3766 3787 3790", "B3LYP-D4_atoms_Å": "Ge 0.000 0.000 0.000; O -1.105 -1.145 -1.061; O -2.503 -0.821 -0.826; O 1.324 1.100 0.865; O 0.700 2.052 1.769; O 1.363 -0.765 -0.922; O -0.857 1.527 -0.497; O -0.606 -0.756 1.532; H -2.827 -0.675 -1.731; H 0.073 2.518 1.182; H -0.196 -0.326 2.299; H 2.219 -0.417 -0.627; H -1.751 1.313 -0.810", "its_clusters_with_outer_waters": [{"hydrogen_bonds_given_to_the_outer_waters": 5, "hydrogen_bonds_taken_from_them": 6, "ωB97M-V_charge_on_them_e": -0.1, "B3LYP-D4_bonds_to_the_centre_Å": {"O of HO₂": [1.932, 1.932], "OH": [1.806, 1.809, 1.811]}, "ωB97M-V_chemical_potential_less_that_with_no_outer_waters_kJ_per_mol": 3.2}], "the_first_cluster's_B3LYP-D4_atoms_Å": "Ge 0.000 0.000 0.000; O -1.007 -1.441 -0.801; O -2.253 -1.708 -0.114; O 1.243 1.351 0.600; O 0.815 2.054 1.791; O 1.191 -0.415 -1.297; O -1.259 1.265 -0.313; O -0.092 -0.835 1.599; H -2.883 -1.116 -0.587; H 0.294 2.811 1.415; H 0.524 -0.483 2.282; H 2.004 0.145 -1.368; H -2.048 0.945 -0.801; O -0.755 3.791 0.414; H -1.079 2.921 0.062; H -1.494 4.152 0.926; O 2.337 -2.814 -1.518; H 1.817 -1.966 -1.449; H 1.786 -3.424 -2.031; O 1.750 0.101 6.324; H 1.755 0.096 5.337; H 2.493 0.671 6.570; O 3.898 0.994 0.998; H 2.921 1.129 0.915; H 3.972 0.136 1.468; O -3.435 0.201 -1.718; H -4.320 0.516 -1.953; H -3.031 -0.177 -2.534; O 3.643 0.754 -1.733; H 3.913 0.814 -0.786; H 4.057 -0.075 -2.066; O 0.006 -3.502 1.931; H -0.558 -3.930 1.270; H -0.106 -2.527 1.771; O 1.690 0.019 3.562; H 2.485 -0.445 3.201; H 1.685 0.906 3.161; O 3.756 -1.397 2.436; H 4.471 -1.738 2.994; H 3.373 -2.188 1.962; O 2.662 -3.494 1.153; H 2.584 -3.290 0.192; H 1.725 -3.569 1.456; O -1.705 -1.091 -3.394; H -1.990 -1.943 -3.757; H -1.365 -1.297 -2.484; O 4.626 -1.733 -2.592; H 4.625 -1.820 -3.557; H 3.821 -2.219 -2.289"}], "run_times": ["a search by a learned potential (OrbMol-v2, with a cheap continuum), with single points by B3LYP-D4 in C-PCM water in PySCF, 4 runs (3 to 16 atoms): 18 to 205 s each on 8 vCPUs (AMD EPYC, Intel Xeon).", "relaxation of the likeliest forms by B3LYP-D4 in C-PCM water, in PySCF, 6 runs (12 to 16 atoms): 107 to 439 s each on 8 vCPUs (AMD EPYC, Intel Xeon).", "a search by a learned potential (OrbMol-v2, with a cheap continuum), with single points and forces by B3LYP-D4 in C-PCM water in PySCF, 4 runs (15 to 16 atoms): 155 to 279 s each on 8 vCPUs (AMD EPYC, Intel Xeon).", "relaxation of the likeliest forms by B3LYP-D4 in C-PCM water, in PySCF, 2 runs (3 to 4 atoms): 17 to 22 s each on 4 vCPUs (AMD EPYC).", "vibrations by B3LYP-D4 in C-PCM water, in PySCF, 3 runs (3 to 12 atoms): 5 to 447 s each on 4 vCPUs (AMD EPYC).", "def2-TZVPD single points in PySCF, in four functionals in SMD water, and in ωB97M-V also in C-PCM and a vacuum, 14 runs (3 to 16 atoms): 11 to 373 s each on 4 vCPUs (AMD EPYC, Intel Xeon).", "a search for forms with more bound waters by a learned potential (OrbMol-v2, with a cheap continuum), with single points by B3LYP-D4 in C-PCM water in PySCF, 2 runs (15 to 16 atoms): 38 to 53 s each on 8 vCPUs (AMD EPYC).", "a search of outer waters by a learned potential (OrbMol-v2, with a cheap continuum), 5 runs (40 to 49 atoms): 629 to 1,156 s each on 32 vCPUs (AMD EPYC).", "relaxation with outer waters by B3LYP-D4 in C-PCM water, in PySCF, 5 runs (40 to 49 atoms): 251 to 499 s each on 16 vCPUs (AMD EPYC).", "vibrations with outer waters by B3LYP-D4 in C-PCM water, in PySCF, 7 runs (40 to 49 atoms): 796 to 1,845 s each on 32 vCPUs (AMD EPYC, Intel Xeon).", "def2-TZVPD single points in PySCF, in three functionals in SMD water, 2 runs (48 to 49 atoms): 1,041 to 1,053 s each on 16 vCPUs (AMD EPYC, Intel Xeon).", "def2-TZVPD single points in PySCF, in three functionals in SMD water, 3 runs (40 atoms): 822 to 1,223 s each on 8 vCPUs (AMD EPYC).", "vibrations by B3LYP-D4 in C-PCM water, in PySCF (13 atoms): 139 s on 16 vCPUs (Intel Xeon)."]}